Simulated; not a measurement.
{"material": "amorphous As₃₉Ge₃₀Te₃₁", "family": "selector and phase-change alloys", "design": {"base": "Ge", "second": "As", "second_percent": 39, "third": "Te", "third_percent": 31, "fourth": null, "fourth_percent": 0}, "nominal_atomic_percent": {"As": 39.0, "Ge": 30.0, "Te": 31.0}, "method": "One cell of this glass, which learned potentials quenched from the melt and DFT then relaxed. One cell's values scatter about the glass's. The melts were cooled under a load, which was chosen to bring six trial glasses near their measured densities. So fast a quench leaves more disorder than a real glass has, and the composition may really crystallise or unmix. VASP then calculated the cells in r²SCAN+rVV10 at one k-point, without spin. A cell counts as relaxed if no force is over 0.15 eV/Å. A learned potential proposes how the ions follow a strain or a field, and directions in which it slides are pinned. That can leave one cell's modulus a fifth too high. The moduli are Voigt's averages, an upper bound. Neighbours are counted within 0.4 Å of the sum of their covalent radii but not across four-membered rings, and their means are over the atoms. The mean bond length averages each kind of bond's median. The formation energy is from the elements' crystals and molecules, whose runs had their own cutoff and k-meshes, with no correction. The electrons' responses are plain r²SCAN's. The spectrum is of independent electrons on a finer mesh, with the empty bands raised by HSE06's shift. Tauc's line is fitted where α is 100,000 to 400,000 per cm. The index is at 1550 nm, from that spectrum alone. The index leaves out the defects' absorption, below the Tauc gap or under 0.25 eV in r²SCAN. A nearly gapless cell's index can be a fifth from the others'.", "check_against_measurements": {"summary": "Against measurements on chalcogenide films and glasses, this method's mean error, and its root-mean-square error in a change, were: density 3% low and 4% (32 cases, and 1 with no value); Young's modulus 14% low and 20% (32 cases); index 7% high and 11% (18 cases); dielectric constant κ 4% high and 24% (8 cases, and 2 with no value); Tauc gap 22% low and 29% (27 cases). Over amorphous materials of all sorts, they were 1% high and 2% for 50 bond lengths, and 1% high and 13% for 53 coordination numbers. Between like materials the Tauc gap did no better than predicting no change. There were too few cases to judge dielectric constant κ. No formation energy or thermal conductivity was compared.", "properties": {"density": {"bar": "met", "least_change_taken_as_resolved": "10%"}, "Young's modulus": {"bar": "missed, with an error in a change of 20%, against a bar of 13% and 44% for predicting no change", "least_change_taken_as_resolved": "22%"}, "refractive index": {"bar": "missed, with an error in a change of 11%, against a bar of 3.5% and 22% for predicting no change", "least_change_taken_as_resolved": "13%"}, "mean bond length": {"bar": "missed, with an error in a change of 2.7% among films, against a bar of 2% and 22% for predicting no change", "least_change_taken_as_resolved": "4%"}, "mean coordination number": {"bar": "missed, with an error in a change of 13% (15% among films), against a bar of 10% and 69% for predicting no change", "least_change_taken_as_resolved": "17%"}}, "failed": {"Tauc gap, between like materials": "an error in a change of 29%, against a bar of 9% and 24% for predicting no change"}}, "atoms_in_the_cell": {"As": 40, "Ge": 31, "Te": 32}, "density_g_per_cm3": 5.213, "youngs_modulus_gpa": 26.332, "mean_coordination": 3.049, "mean_bond_length_angstrom": 2.583, "formation_energy_ev_per_atom": 0.092, "refractive_index": 4.697, "bulk_modulus_gpa": 21.978, "shear_modulus_gpa": 10.125, "hse06_gap_between_levels_at_gamma_ev": 0.704, "failures": ["It gave no response to a field. Its ε∞ was very uneven or far too large, as a level in the gap can make it, and is left out."], "structure_from_the_learned_potential": {"cubic_cell_side_angstrom": 14.344, "positions_angstrom": {"As": [[12.689, 9.473, 10.662], [1.828, 0.55, 5.011], [11.036, 6.457, 11.447], [6.247, 5.908, 7.882], [0.802, 11.049, 0.316], [5.415, 0.24, 0.498], [7.777, 0.024, 11.719], [9.335, 4.351, 5.97], [9.492, 0.085, 4.435], [4.099, 12.47, 0.234], [12.424, 12.98, 4.66], [11.55, 14.29, 1.681], [7.761, 1.473, 3.362], [9.26, 6.852, 5.804], [12.755, 12.217, 2.344], [13.156, 11.834, 11.138], [5.629, 2.214, 6.146], [12.465, 9.683, 6.699], [4.996, 1.437, 12.716], [8.589, 3.306, 10.04], [13.941, 0.59, 1.622], [1.244, 11.541, 11.098], [2.955, 2.146, 8.624], [2.81, 14.091, 2.854], [9.503, 13.041, 10.504], [2.058, 13.838, 11.335], [2.023, 13.757, 13.798], [2.753, 1.785, 13.825], [3.92, 5.891, 7.082], [6.314, 4.16, 9.676], [8.449, 7.891, 1.881], [8.616, 10.79, 11.182], [8.139, 12.328, 4.299], [5.107, 11.615, 12.472], [0.031, 8.211, 11.965], [1.783, 9.81, 12.778], [3.873, 1.723, 1.74], [7.468, 12.188, 12.897], [11.225, 13.82, 13.642], [12.883, 0.822, 12.346]], "Ge": [[5.417, 2.092, 8.585], [10.005, 4.488, 8.388], [7.808, 0.273, 1.263], [3.549, 3.485, 6.605], [7.451, 7.259, 4.065], [3.425, 5.645, 1.658], [6.934, 6.557, 0.457], [9.783, 3.286, 13.847], [1.278, 11.048, 8.688], [13.976, 9.206, 8.577], [5.156, 10.876, 2.783], [9.118, 0.908, 13.581], [9.215, 4.839, 11.939], [5.468, 4.66, 12.27], [2.019, 12.081, 5.363], [4.517, 13.715, 11.376], [13.836, 0.586, 4.131], [3.084, 8.353, 5.278], [10.21, 6.202, 2.201], [13.947, 11.578, 5.926], [12.152, 3.386, 9.15], [8.333, 10.787, 7.24], [12.966, 11.856, 13.61], [2.587, 6.05, 9.148], [12.99, 8.319, 13.985], [6.893, 4.299, 6.169], [8.307, 13.096, 8.307], [12.243, 2.965, 13.341], [3.844, 6.539, 12.764], [13.887, 4.432, 5.501], [11.61, 9.981, 2.391]], "Te": [[11.007, 10.027, 13.963], [11.95, 6.05, 0.272], [14.307, 3.045, 7.804], [9.689, 10.212, 4.366], [12.204, 2.483, 4.733], [11.506, 1.037, 10.077], [10.313, 6.998, 8.979], [0.177, 6.671, 8.26], [1.674, 5.678, 13.847], [13.765, 3.179, 1.136], [6.275, 4.033, 0.435], [1.837, 6.573, 3.62], [4.695, 7.989, 0.579], [3.657, 7.96, 10.522], [6.824, 10.083, 9.439], [8.323, 12.109, 1.676], [3.485, 11.044, 7.392], [14.289, 13.161, 8.018], [6.022, 5.086, 3.853], [5.681, 13.823, 8.939], [7.413, 6.774, 12.172], [0.177, 8.874, 1.639], [5.837, 9.098, 5.04], [9.669, 3.565, 2.177], [2.534, 3.838, 10.61], [10.861, 11.12, 8.222], [1.949, 3.338, 4.505], [13.052, 4.683, 11.329], [5.074, 13.321, 4.053], [2.555, 10.349, 3.411], [9.189, 0.863, 7.001], [11.444, 6.946, 4.363]]}}, "structure_relaxed_by_dft": {"cubic_cell_side_angstrom": 14.378, "positions_angstrom": {"As": [[12.783, 9.456, 10.657], [1.843, 0.654, 4.963], [11.056, 6.512, 11.533], [6.212, 5.714, 8.166], [0.653, 11.324, 0.3], [5.418, 0.109, 0.504], [7.812, 0.033, 11.732], [9.313, 4.38, 6.055], [9.621, 0.058, 4.511], [3.933, 12.486, 0.107], [12.57, 12.985, 4.694], [11.688, 14.27, 1.641], [7.879, 1.452, 3.405], [9.205, 6.882, 5.878], [12.836, 12.184, 2.393], [13.209, 11.832, 11.0], [5.561, 2.206, 6.018], [12.601, 9.746, 6.687], [5.054, 1.387, 12.742], [8.585, 3.425, 10.276], [14.076, 0.562, 1.534], [1.283, 11.584, 11.092], [2.992, 2.091, 8.633], [2.775, 14.15, 2.822], [9.501, 12.99, 10.542], [1.98, 13.942, 11.257], [1.968, 13.904, 13.711], [2.819, 1.87, 13.793], [3.95, 5.906, 7.211], [6.208, 3.867, 9.87], [8.437, 7.964, 1.942], [8.568, 10.832, 11.398], [8.227, 12.374, 4.355], [4.963, 11.686, 12.385], [0.14, 8.291, 12.013], [1.769, 9.971, 12.898], [3.916, 1.697, 1.677], [7.276, 12.313, 12.979], [11.321, 13.765, 13.633], [12.924, 0.845, 12.4]], "Ge": [[5.467, 1.825, 8.455], [9.945, 4.508, 8.498], [7.856, 0.278, 1.293], [3.546, 3.521, 6.667], [7.458, 7.305, 4.1], [3.212, 5.594, 1.668], [6.866, 6.669, 0.518], [9.557, 3.328, 13.943], [1.411, 10.973, 8.684], [14.083, 9.193, 8.577], [5.349, 10.888, 2.818], [9.129, 0.898, 13.642], [9.134, 5.059, 12.109], [5.444, 5.277, 12.061], [2.297, 12.025, 5.447], [4.441, 13.785, 11.273], [13.906, 0.598, 4.06], [3.153, 8.304, 5.163], [10.206, 6.194, 2.207], [14.186, 11.533, 5.852], [12.102, 3.338, 9.216], [8.457, 10.691, 7.336], [12.893, 11.815, 13.458], [2.577, 6.104, 9.234], [13.121, 8.353, 14.036], [6.866, 4.262, 6.253], [8.347, 13.052, 8.321], [12.095, 2.93, 13.442], [3.732, 6.868, 12.881], [13.865, 4.412, 5.554], [11.592, 9.969, 2.389]], "Te": [[11.029, 9.978, 13.918], [12.17, 6.104, 0.442], [14.29, 3.013, 7.894], [9.791, 10.203, 4.456], [12.241, 2.473, 4.611], [11.592, 0.924, 10.098], [10.495, 6.996, 9.036], [0.191, 6.621, 8.247], [1.629, 5.692, 13.774], [13.802, 3.161, 1.091], [6.232, 4.115, 14.357], [1.478, 6.512, 3.484], [4.577, 8.011, 0.854], [3.548, 8.164, 10.524], [6.979, 9.979, 9.509], [8.559, 12.207, 1.769], [3.606, 10.485, 7.407], [0.234, 13.177, 7.929], [5.966, 5.185, 3.968], [5.617, 13.57, 8.834], [7.476, 7.178, 12.319], [0.268, 9.058, 1.631], [5.926, 9.19, 5.096], [9.393, 3.591, 2.245], [2.681, 3.826, 10.618], [11.016, 11.203, 8.207], [1.932, 3.383, 4.543], [12.962, 4.636, 11.416], [5.115, 13.431, 3.911], [2.718, 10.381, 3.338], [9.187, 0.839, 7.046], [11.383, 7.0, 4.436]]}}, "run_times": ["melt and quench on a learned NEP in LAMMPS, and an anneal on PET-MAD-S 1.6, 6 runs (97 to 103 atoms): 787 to 940 s each on 4 vCPUs (Intel Xeon).", "r²SCAN+rVV10 relaxation in VASP, 6 runs (97 to 103 atoms): 391 to 765 s each on 16 vCPUs (AMD EPYC, Intel Xeon).", "r²SCAN response to a field in VASP, 3 runs (97 to 103 atoms): 1,780 to 2,891 s each on 16 vCPUs (AMD EPYC, Intel Xeon).", "r²SCAN+rVV10 force constants in VASP, 3 runs (97 to 103 atoms): 829 to 911 s each on 16 vCPUs (AMD EPYC).", "r²SCAN+rVV10 elastic constants in VASP, 6 runs (97 to 103 atoms): 825 to 1,543 s each on 16 vCPUs (AMD EPYC, Intel Xeon).", "HSE06 levels in VASP, 4 runs (97 to 103 atoms): 139 to 246 s each on 16 vCPUs (AMD EPYC, Intel Xeon).", "r²SCAN optical spectrum in VASP, 4 runs (97 to 103 atoms): 341 to 645 s each on 16 vCPUs (AMD EPYC, Intel Xeon).", "r²SCAN response to a field in VASP, with no result: 8,187 s on 16 vCPUs (AMD EPYC)."]}